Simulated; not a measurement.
{"material": "amorphous SiO₂/largely crystalline HfO₂ with an oxide layer of 75% V and 25% Lu", "family": "dipole layers between amorphous silica and largely crystalline hafnia", "design": {"dopant": "Lu", "codopant": "V", "share": 75}, "added_cations_1e14_per_cm2": {"Lu": 1.81, "V": 5.44}, "method": "Learned potentials made this structure. NEP89 quenched the two films, and PET-MAD relaxed them, and then, with every mass set to 25 u, melted the middle of the stack at 5000 K, held it at 3200 K for 4.5 ps, cooled it to 1400 K in 9 ps and then to 100 K, and relaxed it. r²SCAN at 500 eV (PAW, Γ point, dipole correction) then relaxed it for up to 12 steps, towards 0.12 eV/Å. Atoms tagged 0 stayed where the potentials put them, and those tagged 2 moved as one body. The undoped stacks' and crystalline oxides' values were calculated beforehand in the DFT code, with the same PAW files. A threshold shift is the vacuum step of a blank, which is the same stack with a layer of HfO₂, less this stack's.", "check_against_measurements": "This method missed its check: for six elements, differences between mean shifts were 0.32 V off, where 0.25 was allowed and predicting no change gives 0.44. That supports a large change's direction, and not its size. The other quantities are unchecked. No measured shift was compared for Lu. No measured shift was compared for V.", "limits": "There is no silicon channel, gate metal or fixed charge, and the layer was put at the interface by hand. The potentials have no explicit long-range electrostatics. PET-MAD's energies favour large dipoles more than r²SCAN's do, so it probably exaggerates differences between layers. The slab's free faces can set its gap. The melt's height is fixed by an assumed volume for each oxide, which the added thickness mostly repeats.", "note": "This is one small glass. Its step scatters from glass to glass by 0.6 to 1.2 V, depending on the layer, so only the mean of many is a prediction. A state's shares are as the DFT code divides it among the atoms, and another division would give other shares.", "zero_of_the_shifts": "The blank only adds HfO₂ to HfO₂, which should shift nothing, yet its vacuum step lies 0.26 ± 0.05 V from that of the stack with no layer, for an unknown cause. So the zero of these shifts is unsure by about that much, and those from the blank were mostly more negative than the measured ones. This layer's mean shift is negative from the blank and positive from the stack with no layer, so the calculation doesn't show which way it moves a threshold.", "threshold_shift_of_all_cells_V": {"mean": -0.112, "standard_error": 0.066, "cells": 127, "mean_from_the_stack_with_no_layer": 0.15}, "r2SCAN": {"vacuum_step_hafnia_less_silica_eV": -0.873, "slab_gap_eV": 2.457, "highest_filled_state_shares": {"O": 0.95, "Si": 0.0, "Hf": 0.04, "V": 0.0, "Lu": 0.01}, "lowest_empty_state_shares": {"O": 0.28, "Si": 0.01, "Hf": 0.02, "V": 0.7, "Lu": 0.0}, "threshold_shift_V": -0.093, "largest_force_left_eV_per_angstrom": 0.07, "dopants": {"Lu": {"effective_coordination_number": 4.92, "oxygen_bond_angstrom": 2.171, "share_of_its_oxygens_on_Si": 0.27, "share_of_its_oxygens_on_Hf": 0.55}, "V": {"effective_coordination_number": 3.77, "oxygen_bond_angstrom": 1.707, "share_of_its_oxygens_on_Si": 0.36, "share_of_its_oxygens_on_Hf": 0.36}}, "Si_O_Si_bridges": 41, "oxygens_on_one_Si": 14, "O_O_bonds": 0}, "HSE06_on_that_structure": {"vacuum_step_hafnia_less_silica_eV": -0.932, "slab_gap_eV": 3.651}, "structure_from_the_learned_potentials": {"cell_angstrom": [10.5, 10.5, 30.0], "elements": "O Si Si Si O O O Si O O O O O O O Si O O Si Si O O Si O O Si O O Si O Si O Si O Si O O O Si O O O O O Si Si O O O Si O O O O Si O O Si O O O O O Si O Si O Si Si Si O O O O Hf O O O Hf Hf O Hf O Hf Hf O O Hf O O O O Hf O O O O Hf Hf O O O Hf O O Hf O O O O Hf O Hf Hf O O Hf Hf Hf O O O O O O O O O Hf O O Hf Hf Hf Hf O O O O Hf O O O O O O O O O V O Lu V V O O V O O O O O Lu O O V O O V O", "tags": "00010101100101010011101101110001011110000001000010010101011110101100010112121211111222221212111212222222112122211212121121221211112122121122211111111111111111111111111111", "positions_angstrom": [[7.743, 0.365, 5.664], [9.655, 6.299, 8.283], [7.18, 1.645, 6.539], [10.006, 7.33, 11.043], [1.966, 5.513, 5.866], [2.844, 4.073, 9.824], [10.245, 7.582, 7.498], [2.001, 9.192, 10.379], [0.87, 8.072, 10.557], [6.762, 8.245, 5.47], [7.498, 1.3, 8.117], [9.588, 0.494, 10.572], [8.402, 5.485, 7.632], [7.054, 0.616, 14.862], [0.429, 5.288, 8.205], [6.421, 0.666, 13.408], [3.124, 0.401, 6.891], [3.268, 7.054, 7.629], [6.237, 4.23, 15.362], [3.854, 4.997, 10.708], [4.801, 7.269, 12.946], [9.973, 4.476, 5.913], [3.649, 0.922, 14.09], [7.21, 9.996, 10.19], [5.882, 6.712, 7.457], [1.455, 9.163, 14.357], [9.013, 8.524, 11.548], [3.862, 1.575, 15.595], [1.796, 0.036, 7.761], [5.55, 1.588, 6.34], [4.544, 6.226, 8.215], [3.613, 2.211, 13.066], [3.195, 3.532, 8.307], [9.224, 6.724, 9.748], [7.292, 7.131, 15.86], [4.913, 0.034, 13.538], [9.112, 6.788, 18.625], [1.057, 1.199, 8.655], [6.973, 10.341, 8.666], [4.412, 6.795, 5.33], [4.245, 4.676, 7.833], [9.366, 8.758, 5.478], [4.045, 2.17, 8.416], [10.448, 9.293, 13.887], [7.913, 9.271, 6.059], [8.308, 4.665, 6.235], [7.144, 5.593, 5.431], [2.264, 9.379, 8.806], [4.865, 4.037, 11.509], [2.872, 6.86, 6.051], [5.365, 10.351, 8.308], [4.605, 6.164, 9.846], [7.734, 9.245, 7.708], [1.604, 0.131, 10.997], [6.051, 6.814, 5.845], [0.632, 2.655, 10.94], [7.751, 3.126, 6.209], [8.478, 9.996, 11.193], [7.523, 8.244, 14.728], [9.445, 10.051, 16.49], [2.251, 7.918, 13.68], [1.903, 3.441, 7.295], [10.393, 6.135, 11.997], [0.908, 4.65, 6.772], [2.84, 5.741, 11.762], [4.97, 3.103, 12.817], [0.64, 10.018, 6.789], [0.274, 8.526, 6.298], [4.538, 0.976, 7.458], [0.579, 1.217, 10.286], [1.712, 7.989, 5.66], [7.697, 10.39, 12.615], [8.793, 4.234, 20.514], [2.189, 5.82, 22.848], [9.946, 2.365, 20.503], [10.162, 2.324, 22.642], [6.845, 7.732, 17.253], [2.19, 9.32, 22.851], [4.699, 2.308, 20.59], [4.759, 5.812, 20.492], [10.482, 3.214, 15.884], [9.972, 5.93, 20.557], [2.408, 3.889, 17.036], [3.655, 9.319, 24.249], [6.32, 0.576, 23.147], [7.435, 2.327, 22.849], [4.907, 5.825, 22.665], [6.32, 7.574, 23.147], [3.555, 2.033, 18.576], [4.95, 0.573, 24.621], [0.703, 5.805, 16.313], [7.766, 4.076, 24.665], [9.817, 9.294, 20.564], [6.069, 4.02, 21.003], [0.809, 4.164, 20.985], [7.432, 9.326, 22.852], [5.691, 0.742, 17.226], [3.655, 2.318, 24.249], [8.912, 2.324, 24.229], [10.204, 7.574, 24.596], [7.764, 0.577, 24.664], [10.16, 5.823, 22.642], [3.654, 5.819, 24.247], [4.907, 9.324, 22.666], [8.698, 7.572, 20.85], [2.108, 0.583, 19.301], [2.507, 7.568, 24.665], [6.032, 2.351, 19.068], [2.507, 4.069, 24.665], [4.95, 7.57, 24.622], [1.075, 0.569, 23.13], [5.594, 3.522, 16.703], [8.644, 9.878, 14.619], [1.075, 4.069, 23.127], [5.973, 9.412, 19.19], [2.507, 0.569, 24.67], [7.293, 3.94, 19.212], [8.912, 5.823, 24.229], [2.121, 4.117, 19.149], [3.532, 3.949, 20.61], [10.206, 4.071, 24.598], [1.368, 0.692, 17.206], [10.203, 0.574, 24.597], [4.95, 4.073, 24.623], [3.558, 7.514, 20.797], [4.908, 2.326, 22.666], [6.062, 0.641, 21.051], [6.008, 7.564, 20.968], [4.561, 9.288, 20.573], [0.778, 7.592, 20.912], [2.19, 2.318, 22.851], [7.219, 7.754, 19.226], [1.074, 7.57, 23.127], [8.911, 9.324, 24.229], [7.318, 0.567, 19.453], [7.434, 5.824, 22.85], [8.783, 0.58, 20.905], [8.531, 2.188, 19.019], [7.765, 7.574, 24.664], [6.32, 4.075, 23.148], [10.16, 9.324, 22.642], [0.964, 2.377, 19.174], [0.802, 0.458, 20.896], [3.163, 9.369, 19.004], [6.402, 5.823, 15.483], [8.689, 4.45, 17.651], [8.837, 6.524, 16.04], [1.88, 4.349, 14.191], [9.48, 1.341, 14.226], [3.337, 7.402, 12.408], [9.69, 3.814, 13.32], [0.906, 4.349, 12.165], [0.5, 9.811, 17.094], [1.355, 4.302, 15.778], [8.461, 9.438, 19.043], [2.323, 0.02, 14.12], [4.711, 1.979, 17.107], [3.506, 0.652, 20.79], [3.397, 5.774, 18.932], [0.598, 9.269, 18.778], [6.361, 5.765, 19.137], [7.652, 3.476, 15.111], [2.165, 7.488, 19.238], [3.335, 8.634, 11.153], [6.228, 2.084, 12.633], [9.257, 2.926, 14.621], [5.229, 4.001, 14.122], [0.713, 5.622, 18.88], [9.65, 5.774, 17.349], [1.416, 8.807, 15.991]]}, "structure_after_r2SCAN": {"cell_angstrom": [10.5, 10.5, 30.0], "elements": "O Si Si Si O O O Si O O O O O O O Si O O Si Si O O Si O O Si O O Si O Si O Si O Si O O O Si O O O O O Si Si O O O Si O O O O Si O O Si O O O O O Si O Si O Si Si Si O O O O Hf O O O Hf Hf O Hf O Hf Hf O O Hf O O O O Hf O O O O Hf Hf O O O Hf O O Hf O O O O Hf O Hf Hf O O Hf Hf Hf O O O O O O O O O Hf O O Hf Hf Hf Hf O O O O Hf O O O O O O O O O V O Lu V V O O V O O O O O Lu O O V O O V O", "tags": "00010101100101010011101101110001011110000001000010010101011110101100010112121211111222221212111212222222112122211212121121221211112122121122211111111111111111111111111111", "positions_angstrom": [[7.743, 0.365, 5.664], [9.655, 6.299, 8.283], [7.18, 1.645, 6.539], [10.062, 7.339, 11.038], [1.966, 5.513, 5.866], [2.896, 4.072, 9.846], [10.245, 7.582, 7.498], [2.037, 9.208, 10.386], [0.923, 8.077, 10.554], [6.762, 8.245, 5.47], [7.498, 1.3, 8.117], [9.635, 0.504, 10.536], [8.402, 5.485, 7.632], [7.287, 0.723, 14.87], [0.429, 5.288, 8.205], [6.623, 0.745, 13.429], [3.124, 0.401, 6.891], [3.268, 7.054, 7.629], [6.483, 4.373, 15.374], [3.919, 4.997, 10.722], [4.956, 7.322, 12.84], [9.973, 4.476, 5.913], [3.898, 0.979, 14.184], [7.253, 10.003, 10.189], [5.882, 6.712, 7.457], [1.679, 9.247, 14.412], [9.085, 8.544, 11.548], [4.189, 1.563, 15.697], [1.796, 0.036, 7.761], [5.55, 1.588, 6.34], [4.544, 6.226, 8.215], [3.836, 2.301, 13.208], [3.195, 3.532, 8.307], [9.259, 6.732, 9.754], [7.553, 7.303, 15.93], [5.13, 0.091, 13.571], [9.397, 6.979, 18.716], [1.057, 1.199, 8.655], [6.973, 10.341, 8.666], [4.412, 6.795, 5.33], [4.245, 4.676, 7.833], [9.366, 8.758, 5.478], [4.045, 2.17, 8.416], [10.678, 9.371, 13.909], [7.913, 9.271, 6.059], [8.308, 4.665, 6.235], [7.144, 5.593, 5.431], [2.264, 9.379, 8.806], [4.952, 4.061, 11.519], [2.872, 6.86, 6.051], [5.365, 10.351, 8.308], [4.634, 6.169, 9.839], [7.734, 9.245, 7.708], [1.652, 0.149, 11.001], [6.051, 6.814, 5.845], [0.685, 2.662, 10.962], [7.751, 3.126, 6.209], [8.54, 10.008, 11.177], [7.734, 8.391, 14.765], [9.721, 10.25, 16.492], [2.477, 7.994, 13.737], [1.903, 3.441, 7.295], [10.482, 6.148, 11.981], [0.908, 4.65, 6.772], [2.937, 5.768, 11.789], [5.167, 3.197, 12.869], [0.64, 10.018, 6.789], [0.274, 8.526, 6.298], [4.538, 0.976, 7.458], [0.619, 1.228, 10.292], [1.712, 7.989, 5.66], [7.84, 10.448, 12.608], [9.127, 4.468, 20.591], [2.505, 6.061, 22.901], [10.271, 2.588, 20.554], [10.478, 2.566, 22.694], [7.086, 7.912, 17.315], [2.506, 9.562, 22.904], [5.018, 2.528, 20.648], [5.064, 6.03, 20.54], [10.715, 3.204, 15.913], [10.288, 6.181, 20.608], [2.652, 4.005, 17.073], [3.971, 9.56, 24.301], [6.636, 0.817, 23.199], [7.751, 2.568, 22.902], [5.223, 6.066, 22.717], [6.636, 7.815, 23.2], [3.917, 2.162, 18.589], [5.266, 0.814, 24.674], [0.905, 5.832, 16.279], [8.082, 4.317, 24.718], [10.113, 9.53, 20.623], [6.384, 4.258, 21.073], [1.143, 4.424, 21.012], [7.748, 9.567, 22.904], [6.178, 0.99, 17.334], [3.971, 2.56, 24.301], [9.228, 2.566, 24.282], [10.52, 7.816, 24.649], [8.08, 0.818, 24.717], [10.476, 6.065, 22.694], [3.97, 6.06, 24.299], [5.223, 9.566, 22.718], [9.005, 7.814, 20.92], [2.422, 0.794, 19.352], [2.823, 7.81, 24.718], [6.355, 2.622, 19.132], [2.823, 4.311, 24.717], [5.266, 7.812, 24.675], [1.391, 0.811, 23.182], [5.757, 3.691, 16.681], [8.888, 10.002, 14.65], [1.391, 4.31, 23.18], [6.278, 9.639, 19.253], [2.823, 0.81, 24.722], [7.62, 4.182, 19.315], [9.228, 6.064, 24.282], [2.413, 4.359, 19.179], [3.847, 4.155, 20.618], [10.522, 4.312, 24.65], [1.668, 0.865, 17.233], [10.519, 0.815, 24.65], [5.266, 4.314, 24.676], [3.874, 7.738, 20.831], [5.224, 2.567, 22.718], [6.38, 0.88, 21.092], [6.318, 7.796, 21.021], [4.872, 9.517, 20.631], [1.095, 7.824, 20.955], [2.506, 2.559, 22.904], [7.52, 7.984, 19.28], [1.39, 7.812, 23.18], [9.227, 9.565, 24.282], [7.625, 0.806, 19.477], [7.75, 6.066, 22.903], [9.088, 0.819, 20.943], [8.862, 2.433, 19.078], [8.081, 7.815, 24.716], [6.636, 4.316, 23.2], [10.476, 9.565, 22.694], [1.299, 2.594, 19.23], [1.111, 0.685, 20.946], [3.48, 9.599, 19.052], [6.729, 5.949, 15.55], [8.955, 4.667, 17.664], [9.133, 6.811, 16.14], [2.099, 4.378, 14.213], [9.678, 1.44, 14.129], [3.459, 7.442, 12.403], [9.839, 3.959, 13.413], [1.026, 4.372, 12.191], [0.769, 10.002, 17.142], [1.572, 4.325, 15.802], [8.769, 9.666, 19.086], [2.551, 0.105, 14.188], [5.049, 2.106, 17.156], [3.803, 0.885, 20.851], [3.702, 5.993, 18.969], [0.886, 9.491, 18.827], [6.665, 5.986, 19.205], [7.859, 3.529, 15.192], [2.48, 7.72, 19.271], [3.389, 8.66, 11.139], [6.414, 2.169, 12.669], [9.457, 2.991, 14.671], [5.515, 4.185, 14.089], [1.008, 5.858, 18.877], [9.936, 5.976, 17.403], [1.639, 8.937, 16.05]]}, "run_times": ["melt and quench of 2 cells with the learned potential PET-MAD, 64 runs (170 atoms): 2,165 to 5,495 s each on 4 vCPUs (AMD EPYC, Intel Xeon).", "r²SCAN relaxation, 128 runs (170 atoms): 115 to 897 s each on 16 vCPUs (AMD EPYC, Intel Xeon).", "HSE06 single point, 4 runs (170 atoms): 672 to 1,406 s each on 16 vCPUs (AMD EPYC, Intel Xeon)."]}